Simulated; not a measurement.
{"formula": "K3Tl4AgCl8", "space_group": "R-3m", "property": "electric field gradients and quadrupole couplings", "method": {"name": "r²SCAN+rVV10", "program": "dft", "known_error": "In our tests on 74 crystals, 83 quadrupole couplings of various elements lay typically 10% from the measured ones, and within 25% four times in five, though small ones can be far off."}, "notes": ["The gradients are for atoms at rest. Vzz is the tensor's principal value of largest size. A coupling is the size of eQVzz/h, for the isotope's tabulated quadrupole moment Q (Stone, IAEA, INDC(NDS)-0833, 2021). A site's number counts its element's sites in the structure's order.", "Spin–orbit coupling is left out, which can move the gradients at and beside Tl. In our tests it moved some heavy elements' by next to nothing, and Bi's in Bi₂Se₃ by over half.", "We haven't compared a gradient at Tl1 and Tl2 with measurement, so the known error doesn't cover it.", "The remaining notes are on the crystal's structure and ground state.", "r²SCAN+rVV10 puts Cu's and Ag's filled d levels too high, so such a compound's gap is typically 1 to 2 eV too narrow, and can close.", "With spin–orbit coupling a gap in r²SCAN+rVV10 is usually too narrow, so it needn't be nearer the real one than the gap without."], "values": {"sites": {"K": {"Vzz_1e21_V_per_m2": 0.68, "asymmetry": 0.78, "isotope": "39K", "quadrupole_coupling_size_MHz": 0.996, "highest_NQR_line_MHz": 0.545}, "Tl1": {"Vzz_1e21_V_per_m2": -1.98, "asymmetry": 0.02}, "Tl2": {"Vzz_1e21_V_per_m2": -3.94, "asymmetry": 0.75}, "Ag": {"Vzz_1e21_V_per_m2": -0.049, "asymmetry": 0.51}, "Cl1": {"Vzz_1e21_V_per_m2": 0.56, "asymmetry": 0.0, "Vzz_axis": "along c", "isotope": "35Cl", "quadrupole_coupling_size_MHz": 1.12, "highest_NQR_line_MHz": 0.558}, "Cl2": {"Vzz_1e21_V_per_m2": 4.09, "asymmetry": 0.12, "Vzz_axis": "towards a neighbouring Ag", "isotope": "35Cl", "quadrupole_coupling_size_MHz": 8.08, "highest_NQR_line_MHz": 4.05}}}, "structure": {"cell": {"a": 8.645, "c": 22.007}, "sites": [["K", "9d", 0.5, 0, 0.5], ["Tl", "3a", 0, 0, 0], ["Tl", "9e", 0.5, 0, 0], ["Ag", "3b", 0, 0, 0.5], ["Cl", "6c", 0, 0, 0.2461], ["Cl", "18h", 0.1575, 0.8425, 0.5754]], "relaxed_in": "r²SCAN+rVV10", "starting_structure": "a calculated one from the Alexandria database"}, "ground_state": {"method": "r²SCAN+rVV10", "program": "dft", "energy_above_hull_meV_per_atom": 43, "magnetic_order": "none"}, "notes_on_the_results": {"notes": ["By Löwdin's projections, Cl1's p orbital along the axis of Vzz holds 1.87 electrons, and the two across it 1.87 each on average; Cl2's p orbital along the axis of Vzz holds 1.83 electrons, and the two across it 1.88 each on average. These counts move charge from anions to cations, so they compare only between sites with like neighbours, and to about 0.03 electron. In our tests an imbalance of under 0.2 electron followed the gradient poorly.", "The remaining notes are on the crystal's structure and ground state.", "The crystal's relaxation began in space group C2/m with 16 atoms in the primitive cell, and ended within 0.03 Å of the higher symmetry of space group R-3m."]}, "run_times": {"this_property": ["r²SCAN+rVV10 single point with electric field gradients (16 atoms, 100 k-points): 22 s on 16 vCPUs (Intel Xeon).", "r²SCAN+rVV10 single point (16 atoms, 100 k-points): 27 s on 16 vCPUs (Intel Xeon).", "Together these used 13 vCPU-minutes."]}}